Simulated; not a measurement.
{"formula": "Ta8Nb", "space_group": "I4/mmm", "property": "orbital make-up of the electronic states", "method": {"name": "r²SCAN, with Löwdin's projections of the states", "program": "our DFT code", "known_error": "In our tests on 61 crystals, our DFT code and VASP agreed within 0.05 eV on a centre and 1 point on a share nine times in ten, but another choice of orbitals often changes a share by 10 to 60% of itself, and typically moves a centre by 0.1 eV, or by 0.3 for an early metal's d and 0.7 for a metal's p."}, "notes": ["Our DFT code projects the states on free atoms' orbitals, made orthogonal by Löwdin's method, and our own script averages over energy, so counts and shares are approximate.", "A shell's centre is the mean energy of the middle 80% of its filled states, over all its element's atoms, and its marks are the means around their 10% and 90% points. Its count includes its share of the bonds, so a formally empty shell has one too.", "Energies are from the Fermi level, and states are counted down to −17 eV. A shell may have gaps between its marks, so its centre is a mean and needn't be a level. Weight in a distant band can pull a mark far out, and the centre too.", "Densities of states are of both spins, and are converged to about 5%, except beside narrow peaks and in dips. Those at the Fermi level are averaged over about 0.1 eV, so beside a steep edge they take in its tail.", "The rest of the states lies in shells that aren't named, such as most elements' outer s, or in no orbital, as between the atoms. Most metals' empty p shells aren't projected on, so their neighbours' counts and shares take in part of that weight.", "These states are calculated without spin–orbit coupling, which would split Ta 5d."], "structure": {"cell": {"a": 9.913, "c": 3.303}, "sites": [["Ta", "8h", 0.3336, 0.3336, 0], ["Ta", "8i", 0.334, 0, 0], ["Nb", "2a", 0, 0, 0]], "relaxed_in": "r²SCAN", "starting_structure": "a calculated one from the Alexandria database"}, "values": {"filled_shells": {"Ta 5d": {"electrons_per_atom": 4.0, "centre_eV": -1.7, "lower_mark_eV": -3.7, "upper_mark_eV": -0.3}, "Nb 4d": {"electrons_per_atom": 4.3, "centre_eV": -1.67, "lower_mark_eV": -3.7, "upper_mark_eV": -0.3}}, "states_at_the_fermi_level_per_eV_per_atom": 1.3, "mean_states_per_eV_per_atom_in_ranges_from_the_fermi_level": {"−1.5 to 0 eV": 1.56, "−0.3 to 0 eV": 1.6, "0 to 0.3 eV": 1.07, "0 to 1.5 eV": 0.6}, "shares_at_the_fermi_level_percent": {"Ta 5d": 75, "Nb 4d": 10, "the rest": 15}, "states_at_the_fermi_level_per_eV_per_atom_of_its_element": {"Ta 5d": 1.1, "Nb 4d": 1.11}}, "ground_state": {"method": "r²SCAN", "program": "our DFT code", "energy_above_hull_meV_per_atom": 8, "magnetic_order": "none"}, "notes_on_the_results": {"notes": ["Within 1.5 eV of the Fermi level the density of states, per eV and atom and averaged over about 0.1 eV, is highest (2.21) at −1.45 eV. It stays above half of that from −1.68 to +0.13 eV, which reaches beyond those 1.5 eV. Within 1.5 eV of the Fermi level it is lowest (0.27) at +1.20 eV."]}, "run_times": {"this_property": ["Our DFT code, r²SCAN single point with density of states (9 atoms, 11×11×11 k-mesh, 21×21×21 k-mesh for the density of states): 44 s on 16 vCPUs (AMD EPYC)."]}}